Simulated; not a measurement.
{"what": "the Mg 2p and O 1s XPS lines at a defect", "defect": "Mg in place of Hf", "place": "2.9 Å from the electrode's outer plane at interface 1", "stack": "monoclinic HfO₂(001) between Ti₃AlC(001) electrodes", "series": ["XPS lines: Impurities in place of the oxide's cation at interface 1, in a stack of monoclinic HfO₂(001) between Ti₃AlC(001) electrodes, by the element", "XPS lines: Mg in place of the oxide's cation at the interface, for monoclinic HfO₂ between electrodes, by the electrode"], "model": "The clean cell has 276 atoms and an area of 132 Å², with sides of 11.5 and 11.6 Å. It repeats the electrode and the oxide with no vacuum, so it's a shorted capacitor with two interfaces, whose outer planes of metal are 18.8 Å apart. The electrode is 5 atomic planes of cubic antiperovskite Ti₃AlC(001), ending in its planes of Ti and Al, as a stand-in for TiAlC. It's strained by −1.7% and −3.0% in the plane, to fit the oxide, which has r²SCAN's lattice. The oxide has its exact formula, with no further oxygen for the electrode. From interface 1 to 2, its planes of 10 cations have 10, 20, 20, 20, 20, 20 and 10 O atoms before, between and after them. The learned potential PET-MAD annealed its faces from 2200 K, with springs that kept the electrode whole and the layers from mixing. r²SCAN took the lowest of 2 such stacks, tried 14 local disturbances on it (none of the last round lowered it by over 0.06 eV), and relaxed its atoms and period. It is one model, and a real interface has many structures.", "method": "XPS binding energies by ΔSCF in VASP 6.6.1, with plane waves to 420 eV and PAW potentials, in the meta-GGA r²SCAN, the meta-GGA LAK and the GGA PBEsol, each self-consistent. A binding energy is the total energy with one core electron taken from one atom, less the ground state's, with the atoms held. The valence electrons relax about the hole. The hole is spherical and has no spin, and the other core electrons are frozen, so there are no multiplets, spin–orbit splittings, satellites or widths. The structures were relaxed beforehand in our DFT code's r²SCAN. The runs have the one k-point (¼, ¼, 0), 0.2 eV of Gaussian smearing and no spin. The electron goes to the Fermi level, so the cell stays neutral. The hole's periodic images are removed by this study's own model of a Gaussian charge between grounded plates, with the oxide's calculated optical permittivity. The metal's electrons screen the hole, partly on its own atom, whose gain is counted in the bands within about 1 eV of the Fermi level. Holes are made only in the metal and within about 5.5 Å of it, since in so small a cell a further one and its images can pull the oxide's conduction band down to the Fermi level. The defect has the lowest form that a search found near its site, from starts that were built by rule or proposed by learned potentials. It's named as it was built, and its bonds show what it became. Only a few of the added and near atoms have a hole. Most near ones were picked for a bond to an added atom or for the largest change of their potential in our DFT code, so they aren't typical. The Fermi level sets its charge. Its own images are removed by that model too, with the static permittivity and a charge that is fitted to the far atoms' levels. The PAW files are Al_GW, C, Hf_sv_GW, Mg_GW, O and Ti_sv. Where mixing didn't settle, a run went on by direct minimisation, and any error from FEXCP is that first try's.", "known_errors": "Against measurements, this study's HSE06 values (r²SCAN's at metals) were off on average by 0.32 eV (28.4%) in 55 shifts of atoms at interfaces or defects (with the right sign in 50 of the 51 of 0.3 eV or more), 0.33 eV (12.1%) in 16 shifts between layers (with the right sign in 16 of the 16 of 0.3 eV or more) and 0.42 eV (42% of a typical shift of 1 eV) in 38 lines counted from another element's or from a metal's Fermi level. Our marks are 25% with nine right signs in ten for each of the first two groups, and 0.5 eV for the third. By those, the first misses. Without GeO₂'s values, whose miss led us to change Ge's PAW file, the first group was 0.29 eV (26.6%) off, and the first misses. 49 more measured values have no calculated one. A measured peak's assignment to a bonding is itself often inferred, and some were measured on another shell, as Ga's and Ge's 3d. Of the shifts in the first two groups, O's 12 were 0.50 eV (32.1%) off. As a test of the frozen core, HSE06's shifts between gas molecules were set against all-electron ΔSCF in PySCF: Mg 2p was, in one shift, 0.18 eV (11%) too large; O 1s was, on average over 15 shifts, 0.02 eV (1%) off. The oxide's binding energies include this model's interface dipole, and are probably too high: against 18 measurements, such stacks' barriers for electrons in our DFT code's HSE06 were 0.8 eV off on average (25%) with oxidised interfaces and 1.3 eV (42%) with stoichiometric ones, mostly too low. In r²SCAN, in two stacks on Ru, a 4 × 4 mesh of k-points lowered the metal's line by 0.12 to 0.13 eV, which can be most of a metal atom's shift, and six of the oxide's by up to 0.06 eV (6% of a shift of 1 eV). In four stacks, twice the area moved eight of the oxide's lines by −0.07 to +0.12 eV. It raised most those whose hole draws part of an electron into the oxide, as happens where the barrier is low. ", "notes": ["With spin, our DFT code's r²SCAN gives some of the clean stack's atoms moments of up to 0.7 μB, which these runs lack."], "conventions": "A shift is positive where the binding energy is higher, and counts from a layer's mean line in the clean stack: O 1s from that of the monoclinic HfO₂(001). A mean line is that of the layer's regular inner atoms, with their mean initial state and the mean screening of up to three of them. In the oxide they are those 3 to 5.5 Å from the metal, which screens them more than it would a thick film, and so unevenly that this zero is uncertain by a few tenths of an eV. A shift's initial-state part is that of the core's Kohn–Sham level in the ground state, and its final-state part is the rest, which comes from how the hole is screened. Each binding energy is calculated as a difference from the same line in a gas, and put on an absolute scale by the measured Mg 2p at 57.64 eV in Mg (as given in de Jesus Oliveira Araújo, J. Mol. Model., 32, 408, 2026) and O 1s at 539.9 eV in H₂O (as given in Huang, J. Chem. Theory Comput., 20, 7990, 2024). A shift uses no measured value. Bader charges are our DFT code's, in r²SCAN, without the hole. Atoms keep their numbers in the clean stack. A depth counts from the plane that divides two layers, which an interface's own atoms can lie on either side of. Added atoms follow the last. A change is an atom's binding energy with the defect, less its own in the clean stack. Places in Å count from the defect's centre, with z across the layers.", "mean_lines_of_the_clean_stack": [{"line": "O 1s", "layer": "monoclinic HfO₂(001)", "inner_atoms": 40, "of_which_a_hole_counts_in_the_mean": 3, "shift_eV": "the zero", "O 1s binding energy from the Fermi level, eV": {"r²SCAN": 531.75, "LAK": 531.73, "PBEsol": 531.76}, "standard_deviation_of_their_initial_state_shifts_in_PBEsol_eV": 0.21, "part of the line that is screening by the other layers, in the continuum model, eV": -0.27}], "the_same_atoms_in_the_clean_stack": [{"atom": "O123", "place": "4.2 Å into the monoclinic HfO₂(001) from the electrode's outer plane at interface 1", "bonds_angstrom": {"Hf108": 2.085, "Hf138": 2.166, "Hf143": 2.179, "Hf114": 2.242}, "bader_charge": -1.37, "O 1s shift, eV": {"r²SCAN": 0.2, "LAK": 0.17, "PBEsol": 0.19}, "parts_of_PBEsol's_shift_eV": {"initial_state": 0.18, "final_state": 0.01}, "O 1s binding energy from the Fermi level, eV": {"r²SCAN": 531.94, "LAK": 531.9, "PBEsol": 531.95}, "its_gain_of_electrons_with_the_hole_in_r²SCAN": 0.0}, {"atom": "O120", "place": "3.5 Å into the monoclinic HfO₂(001) from the electrode's outer plane at interface 1", "bonds_angstrom": {"Hf111": 1.943, "Hf114": 2.046, "Hf140": 2.16}, "bond_angles_degrees": [104, 107, 146], "bader_charge": -1.34, "O 1s shift, eV": {"r²SCAN": -0.28, "LAK": -0.3, "PBEsol": -0.23}, "parts_of_PBEsol's_shift_eV": {"initial_state": -0.16, "final_state": -0.07}, "O 1s binding energy from the Fermi level, eV": {"r²SCAN": 531.47, "LAK": 531.43, "PBEsol": 531.53}, "its_gain_of_electrons_with_the_hole_in_r²SCAN": 0.0}], "with_the_defect": [{"place": "2.9 Å into the monoclinic HfO₂(001) from the electrode's outer plane at interface 1", "new_bonds_angstrom": {"O99–Mg277": 1.96, "O104–Mg277": 2.03, "O120–Mg277": 1.95, "O134–Mg277": 2.04}, "atoms_with_a_hole": [{"atom": "Mg277", "which": "added", "place": "2.9 Å into the monoclinic HfO₂(001) from the electrode's outer plane at interface 1", "bonds_angstrom": {"O120": 1.952, "O99": 1.962, "O104": 2.026, "O134": 2.042}, "bader_charge": 1.76, "Mg 2p binding energy from the Fermi level, eV": {"r²SCAN": 50.8, "LAK": 51.08, "PBEsol": 50.48}, "its_gain_of_electrons_with_the_hole_in_r²SCAN": 0.03}, {"atom": "O123", "which": "2.7 Å from the defect's centre", "place": "4.3 Å into the monoclinic HfO₂(001) from the electrode's outer plane at interface 1", "bonds_angstrom": {"Hf108": 2.002, "Hf138": 2.101, "Hf143": 2.143}, "bond_angles_degrees": [106, 114, 136], "bader_charge": -1.36, "O 1s shift, eV": {"r²SCAN": -0.4, "LAK": -0.43, "PBEsol": -0.38}, "parts_of_PBEsol's_shift_eV": {"initial_state": -0.48, "final_state": 0.1}, "O 1s binding energy from the Fermi level, eV": {"r²SCAN": 531.35, "LAK": 531.3, "PBEsol": 531.38}, "its_gain_of_electrons_with_the_hole_in_r²SCAN": 0.0, "change_eV": {"r²SCAN": -0.6, "LAK": -0.6, "PBEsol": -0.57}, "parts_of_PBEsol's_change_eV": {"initial_state": -0.65, "final_state": 0.08}}, {"atom": "O120", "which": "bonded to the added Mg", "place": "3.4 Å into the monoclinic HfO₂(001) from the electrode's outer plane at interface 1", "bonds_angstrom": {"Hf111": 1.916, "Mg277": 1.952, "Hf140": 2.116}, "bond_angles_degrees": [101, 107, 144], "bader_charge": -1.38, "O 1s shift, eV": {"r²SCAN": -0.69, "LAK": -0.69, "PBEsol": -0.64}, "parts_of_PBEsol's_shift_eV": {"initial_state": -0.7, "final_state": 0.06}, "O 1s binding energy from the Fermi level, eV": {"r²SCAN": 531.06, "LAK": 531.03, "PBEsol": 531.12}, "its_gain_of_electrons_with_the_hole_in_r²SCAN": 0.0, "change_eV": {"r²SCAN": -0.41, "LAK": -0.4, "PBEsol": -0.41}, "parts_of_PBEsol's_change_eV": {"initial_state": -0.54, "final_state": 0.13}}], "near_atoms_angstrom": {"Mg277": [0.0, 0.0, 0.0], "O120": [-1.7, -0.77, 0.56], "O99": [1.63, -0.14, -1.08], "O104": [-0.6, 1.65, -1.01], "O134": [-0.15, 0.84, 1.85], "O123": [2.29, -0.13, 1.39], "O129": [0.52, -2.42, 1.4], "Hf140": [-2.08, 0.33, 2.32], "Hf108": [3.24, 0.68, -0.17], "Ti86": [1.57, -0.81, -2.84], "Hf143": [1.55, 1.3, 2.8], "Al93": [-1.17, -0.82, -3.17], "Hf110": [-1.23, 3.29, -0.16], "O125": [-2.54, 2.25, 1.01], "Ti92": [-1.14, 1.87, -2.85], "Hf111": [-3.4, -1.41, -0.06], "O98": [2.73, 2.42, -1.22]}, "PBEsol's initial-state changes of the near atoms' lines, with no hole, eV": {"O120 1s": -0.54, "O99 1s": -0.41, "O104 1s": -0.41, "O134 1s": -0.57, "O123 1s": -0.65, "O129 1s": -0.45, "Hf140 4f": -0.13, "Hf108 4f": -0.2, "Ti86 2p": 0.14, "Hf143 4f": -0.3, "Al93 2p": -0.04, "Hf110 4f": -0.06, "O125 1s": -0.11, "Ti92 2p": 0.05, "Hf111 4f": -0.22, "O98 1s": -0.17}}], "agreement_of_the_functionals_on_the_changes": {"margin": 0.1, "all methods": {"on_each_atom's_sign": {"agree": 2, "disagree": 0}, "on_each_pair's_order": {"agree": 1, "disagree": 0}}, "LAK against r²SCAN": {"on_each_atom's_sign": {"agree": 2, "disagree": 0}, "on_each_pair's_order": {"agree": 1, "disagree": 0}, "mean_difference": 0.005, "mean_absolute_difference_as_percent_of_the_mean_size": 1.0, "mean_absolute_difference_in_changes_between_atoms_as_percent_of_their_mean_size": 5.3}, "PBEsol against r²SCAN": {"on_each_atom's_sign": {"agree": 2, "disagree": 0}, "on_each_pair's_order": {"agree": 1, "disagree": 0}, "mean_difference": 0.015, "mean_absolute_difference_as_percent_of_the_mean_size": 3.0, "mean_absolute_difference_in_changes_between_atoms_as_percent_of_their_mean_size": 15.8}}, "median minutes for one hole on 32 CPUs, with each functional starting from the last one's orbitals": {"PBEsol": 26.3, "r²SCAN": 16.1, "LAK": 16.1}, "run_times": ["single points of the ground state in VASP, in PBEsol, then r²SCAN, then LAK, 2 runs (276 atoms): 2,862 to 4,278 s each on 32 vCPUs (Intel Xeon).", "single points with a core hole in VASP, in PBEsol, then r²SCAN, then LAK, 8 runs (276 atoms): 2,196 to 4,730 s each on 32 vCPUs (AMD EPYC, Intel Xeon)."]}